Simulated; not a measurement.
{"formula": "Cu2B2SeS3", "space_group": "C2", "property": "electronic permittivity and Born charges", "method": {"name": "HSE06 perturbation theory, with the ions held, on the structure from r²SCAN", "program": "dft", "known_error": "In our tests of HSE06 on 19 crystals without moments, the electronic permittivity was typically 2% from the measured one, and at worst 35% too low."}, "notes": ["Those differ slightly, which adds to the error of any difference between the runs, and can by itself fail a check.", "The indices and the reflectance, at normal incidence, hold well below the gap and above the vibrations, and the polarisability is by Clausius and Mossotti's relation. A single permittivity is a mean over directions, and the single index and the reflectance follow from the mean electronic permittivity. The principal indices are listed lowest first, and the birefringence is their spread.", "Tensors have x along a and y in the plane of a and b, and a Born tensor is that of the atom at its site's listed position, with a row for each direction of the field. An element's sites are numbered in the structure's order.", "The structure's stability wasn't tested in HSE06.", "The remaining notes are on the crystal's structure and ground state.", "r²SCAN puts Cu's and Ag's filled d levels too high, so such a compound's gap is typically 0.6 to 1.1 eV too narrow, and can close."], "caution": "Some of these results are doubtful; see the notes after them.", "values": {"electronic_permittivity": 7.16, "refractive_index": 2.68, "principal_refractive_indices": [2.643, 2.671, 2.711], "birefringence": 0.068, "reflectance_below_the_gap": 0.208, "electronic_polarisability_Å3_per_formula_unit": 18.9, "electronic_permittivity_tensor": [[6.99, 0, -0.02], [0, 7.13, 0], [-0.02, 0, 7.35]], "born_charges_e": [{"site": "Cu", "mean": 0.64, "tensor": [[0.57, -0.15, -0.12], [-0.04, 0.73, -0.11], [-0.11, 0.07, 0.6]]}, {"site": "B", "mean": 1.77, "tensor": [[1.87, -0.03, 0.12], [0.01, 1.66, -0.13], [0.08, 0.03, 1.79]]}, {"site": "Se", "mean": -1.0, "tensor": [[-0.71, 0, -0.08], [0, -0.78, 0], [-0.15, 0, -1.53]]}, {"site": "S1", "mean": -1.25, "tensor": [[-1.81, 0, 0.32], [0, -0.98, 0], [0.35, 0, -0.97]]}, {"site": "S2", "mean": -1.28, "tensor": [[-1.18, -0.43, -0.12], [-0.47, -1.51, -0.28], [-0.08, -0.21, -1.14]]}]}, "structure": {"cell": {"a": 10.436, "b": 5.014, "c": 5.116, "beta": 118.37}, "sites": [["Cu", "4c", 0.1335, 0, 0.8728], ["B", "4c", 0.1283, 0.5226, 0.3879], ["Se", "2a", 0, 0.3104, 0], ["S", "2b", 0, 0.7168, 0.5], ["S", "4c", 0.2499, 0.7674, 0.3059]], "relaxed_in": "r²SCAN", "starting_structure": "a calculated one from the Open Quantum Materials Database"}, "ground_state": {"method": "r²SCAN", "program": "dft", "energy_above_hull_meV_per_atom": 21, "magnetic_order": "none"}, "notes_on_the_results": {"notes": ["The field's k-mesh was a little too coarse. So HSE06's response is corrected by two thirds of the change that r²SCAN shows from that mesh to a converged one, since HSE06's electronic permittivity changed by about that share in our tests. Uncorrected, the mean electronic permittivity is 7.08."]}, "run_times": {"this_property": ["HSE06 single point (8 atoms, 36 k-points): 12 s on 16 vCPUs (AMD EPYC).", "HSE06 DFPT permittivity and Born charges with their ground state (8 atoms, 36 k-points): 5.0 min on 16 vCPUs (AMD EPYC).", "HSE06 DFPT permittivity and Born charges with their ground state (8 atoms, 147 k-points): 12 min on 32 vCPUs (AMD EPYC).", "r²SCAN DFPT permittivity and Born charges with their ground state (8 atoms, 36 k-points): 60 s on 4 vCPUs (AMD EPYC).", "r²SCAN DFPT permittivity and Born charges with their ground state (8 atoms, 147 k-points): 64 s on 16 vCPUs (AMD EPYC).", "r²SCAN DFPT permittivity and Born charges with their ground state (8 atoms, 128 k-points, further k-points of its own for the field's response): 28 s on 4 vCPUs (AMD EPYC 9R45).", "Together these used 8.3 vCPU-hours."]}}